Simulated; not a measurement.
{"material": "amorphous Al₄₅Y₂₄Si₁₉Hf₁₂ oxynitride with 19% N", "nominal_atomic_percent": {"Al": 17.92, "Hf": 4.78, "N": 11.43, "O": 48.75, "Si": 7.57, "Y": 9.56}, "how_its_cells_were_made": "The learned potential PET-MAD-S 1.6 cooled 6 melts of about 100 atoms (starting temperature 3700 to 4200 K) at 81 to 92 K/ps, with its pressure corrected to DFT's, to 45% of their starting temperature, and then to 300 K in a few ps. VASP, in r²SCAN+rVV10 without spin, then relaxed each glass's atoms and volume at 0 K. Springs kept the hot anions from pairing. So fast a quench leaves more disorder than a real glass has, and the composition may really crystallise or unmix.", "cell": "Number 3 of 6. One cell's values scatter about the glass's.", "atoms_in_the_cell": {"Al": 18, "Hf": 5, "N": 12, "O": 50, "Si": 8, "Y": 10}, "structure": {"method": "A learned potential's quench, last relaxed in r²SCAN+rVV10 by our DFT code.", "cubic_cell_side_angstrom": 10.804, "positions_angstrom": {"Al": [[0.1, 6.3, 7.72], [5.71, 7.71, 5.18], [0.35, 3.47, 4.5], [3.26, 6.91, 0.27], [8.86, 2.34, 0.06], [8.55, 8.2, 6.4], [10.5, 4.97, 9.95], [2.56, 4.92, 9.09], [7.78, 9.19, 3.51], [2.24, 9.47, 8.99], [8.55, 7.45, 9.31], [4.4, 9.87, 4.39], [1.59, 9.91, 3.3], [0.87, 0.08, 0.28], [0.55, 5.45, 2.04], [2.27, 8.16, 5.85], [5.91, 7.25, 1.99], [2.86, 1.88, 10.12]], "Hf": [[6.57, 10.54, 6.36], [6.28, 1.07, 3.38], [3.14, 6.9, 3.06], [5.13, 4.56, 4.02], [6.28, 2.12, 9.02]], "N": [[1.23, 6.6, 6.32], [1.58, 1.71, 0.63], [0.01, 4.24, 0.79], [1.9, 6.48, 1.48], [1.65, 8.17, 4.04], [8.13, 0.05, 2.82], [4.25, 7.79, 1.56], [9.92, 2.55, 5.58], [9.71, 2.05, 1.69], [6.22, 9.48, 4.4], [2.21, 9.44, 7.18], [4.9, 0.66, 5.08]], "O": [[1.09, 2.85, 3.04], [4.44, 3.31, 5.49], [5.86, 2.96, 2.91], [5.33, 1.58, 7.36], [9.08, 8.75, 4.67], [2.49, 8.2, 10.17], [7.4, 5.01, 3.8], [6.8, 8.3, 6.48], [3.86, 5.5, 10.13], [1.43, 10.79, 5.0], [7.57, 1.32, 5.22], [4.53, 7.84, 8.32], [10.04, 2.11, 9.52], [0.56, 9.86, 9.62], [10.75, 10.71, 3.18], [8.72, 6.42, 5.7], [8.65, 10.02, 6.8], [3.23, 5.17, 7.45], [1.11, 5.99, 9.3], [7.39, 8.21, 2.11], [8.03, 1.81, 7.63], [9.38, 6.31, 10.34], [6.11, 4.03, 9.02], [1.45, 3.91, 5.88], [4.63, 2.2, 10.31], [9.91, 10.44, 0.77], [0.33, 0.59, 7.22], [2.77, 1.45, 6.73], [6.2, 10.05, 8.26], [5.62, 0.24, 1.73], [5.41, 6.77, 3.66], [8.63, 9.05, 9.9], [4.02, 8.34, 5.32], [6.48, 5.87, 1.1], [10.2, 4.7, 8.18], [7.61, 3.95, 6.2], [10.11, 6.83, 2.1], [1.53, 9.66, 1.42], [7.69, 1.08, 10.21], [2.17, 3.22, 9.11], [6.07, 5.9, 5.86], [9.58, 7.54, 7.81], [2.94, 0.11, 9.78], [3.27, 5.62, 4.8], [4.1, 4.9, 2.4], [3.33, 10.2, 3.1], [0.0, 5.02, 3.71], [5.62, 9.11, 10.49], [6.86, 7.29, 8.96], [7.68, 3.59, 0.4]], "Si": [[5.78, 8.62, 8.95], [0.51, 2.69, 1.51], [9.61, 0.46, 2.16], [8.32, 2.49, 6.15], [4.28, 1.84, 6.12], [1.8, 0.12, 6.56], [7.57, 5.34, 5.38], [2.31, 5.28, 6.07]], "Y": [[7.36, 10.02, 0.64], [9.95, 0.24, 5.21], [3.87, 9.94, 0.94], [5.38, 4.04, 0.7], [10.53, 7.09, 4.3], [5.36, 5.81, 8.08], [9.4, 0.02, 8.81], [0.39, 2.77, 7.69], [0.38, 8.03, 0.44], [8.43, 5.24, 1.64]]}}, "density": {"method": "The volume that VASP's r²SCAN+rVV10 gave after the learned potential's quench.", "known_error": "It was 4% from the measured density (root mean square) in 45 oxide glasses and dense films.", "g_per_cm3": 4.56}, "thermal_conductivity": {"method": "Calculated by the harmonic theory of Allen and Feldman, in r²SCAN+rVV10 without spin, by our plane-wave PAW DFT code. That relaxed the cell's atoms again at its volume, to 0.003 eV/Å, and found its force constants by perturbation theory, at 500 eV and Γ. They were interpolated to 4×4×4 wavevectors, with the long-ranged forces of the Born charges. A mode's diffusivity sums its couplings to the others by the heat flux, and we gave that sum's delta function a Gaussian's standard deviation of 1.3 meV, which is four spacings of the lower half of the modes. The modes have Bose–Einstein statistics, and the structure is frozen at every temperature. Anharmonicity, the long free paths of sound waves, any electrons' heat and a film's interfaces are left out.", "known_error": "It usually reads low, and it failed its check on films. For about 55 bulk oxide glasses at room temperature, it gave a median 0.8 of the measured value, and 0.65 to 1.1 for eight in ten. About a quarter of those were measured as diffusivities, which we multiplied by our own heat capacities. For 19 oxide and nitride films the median was 0.8 too, but that range was 0.5 to 1.6, and it predicted the changes between one laboratory's films no better than assuming none. In–Zn and In–Ga–Zn oxides read 0.45 to 0.75, and no oxide of Hf or Zr could be checked. Other temperatures are nearly unchecked, and the cold values can be much lower still, as Si₃N₄'s was at 100 K.", "at_300_k_w_per_m_k": 0.918, "along_x_y_and_z_at_300_k_w_per_m_k": [0.808, 0.979, 0.967], "by_temperature_w_per_m_k": {"100 K": 0.401, "150 K": 0.593, "200 K": 0.736, "250 K": 0.841, "300 K": 0.918, "400 K": 1.02, "500 K": 1.07, "600 K": 1.11}}, "dielectric_response": {"method": "Perturbation theory in r²SCAN+rVV10 by our DFT code, on a shifted 2×2×2 mesh, with the ions' part from the harmonic modes at Γ. One soft mode can dominate that part in a cell.", "known_error": "These weren't themselves checked against measurements. In 356 oxide cells both constants were a median 2% above those of a method in VASP, whose static constant erred by about 25% against measured oxides. That one was 1.6 to 1.8 times too high for five of nine films with much La or Zr, and only 0.4 to 0.6 of the four highest measured constants, those of Nb₂O₅, SrTa₂O₆, LaLuO₃ and a bismuth borate.", "electronic_dielectric_constant": 3.53, "static_dielectric_constant": 11.6, "mean_born_charges_e": {"Al": 2.69, "Hf": 4.42, "N": -2.36, "O": -2.1, "Si": 3.24, "Y": 3.71}}, "run_times": ["r²SCAN+rVV10 relaxation, perturbation theory with a field and Allen–Feldman sums in our DFT code (103 atoms): 553 s on 16 vCPUs (AMD EPYC)."]}